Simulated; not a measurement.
{"formula": "Ag2CuHF6", "space_group": "Pmn2_1", "property": "effective masses", "method": {"name": "r²SCAN without spin–orbit coupling or phonons, as the bare bands' conductivity masses, averaged over each edge's carriers at 300 K", "program": "The DFT code and BoltzTraP2 26.3.1"}, "notes": ["A carrier's mass is the harmonic mean over directions.", "The distance to the next band is the least at one k-point, among the states within 0.1 eV of the edge.", "A density-of-states mass is that of one band with both spins which would hold as many carriers.", "The moments are held in their order, which a real crystal may have lost at 300 K. Another order, even of nearly the same energy, can halve or double a heavy mass.", "Coordinates of k are in the reciprocal axes of the conventional cell.", "The remaining notes are on the crystal's structure and ground state.", "r²SCAN can choose the wrong magnetic order, or give one to a crystal that really has none."], "caution": "Some of these results are doubtful; see the notes after them.", "structure": {"cell": {"a": 9.369, "b": 6.049, "c": 4.601}, "sites": [["Ag", "4b", 0.1991, 0.2294, 0], ["Cu", "2a", 0, 0.7149, 0.0311], ["H", "2a", 0, 0.1778, 0.5185], ["F", "2a", 0, 0.0835, 0.3374], ["F", "2a", 0, 0.3043, 0.7602], ["F", "4b", 0.1417, 0.5603, 0.228], ["F", "4b", 0.1446, 0.8734, 0.837]], "relaxed_in": "r²SCAN", "starting_structure": "a calculated one from the Alexandria database"}, "values": {"electron_mass_mₑ": 3.6, "electron_masses_by_direction_mₑ": {"along a": 1.6, "along b": 6.0, "along c": 38}, "electron_density_of_states_mass_mₑ": 5.4, "effective_density_of_conduction_states_at_300_K_per_cm3": 3.1e+20, "conduction_bottom_at": "near k = (0.39, 0, 0.02)", "distance_to_the_next_conduction_band_of_its_spin_eV": 0.0, "distance_to_the_conduction_bottom_of_the_other_spin_eV": 1.47, "hole_mass_mₑ": 3.6, "hole_masses_by_direction_mₑ": {"along a": 1.5, "along c": 10, "along b": 20}, "hole_density_of_states_mass_mₑ": 7.4, "effective_density_of_valence_states_at_300_K_per_cm3": 5e+20, "valence_top_at": "near k = (0.39, 0.23, 0.01)", "distance_to_the_next_valence_band_of_its_spin_eV": 0.0, "distance_to_the_valence_top_of_the_other_spin_eV": 0.18}, "ground_state": {"method": "r²SCAN", "program": "dft", "energy_above_hull_meV_per_atom": 46, "magnetic_order": "ferrimagnetic"}, "notes_on_the_results": {"notes": ["The valence band comes within 0.02 eV of its top at a point near k = (0.39, 0, 0.02) too.", "HSE06 puts the conduction bottom near k = (0.31, 0.15, 0), so the electrons' masses may differ from these.", "HSE06 puts the valence top near k = (0.31, 0.15, 0), so the holes' masses may differ from these.", "The gap of these bands, 0.12 eV, is well under HSE06's, 0.56, but HSE06 can overstate the gaps of such compounds, so either may be the nearer.", "The real crystal may be a metal, without these band edges.", "The remaining notes are on the crystal's structure and ground state.", "The crystal's relaxation began in space group P2_1/c with 20 atoms in the primitive cell, and didn't keep that symmetry.", "Without a U, the gap in r²SCAN of a compound with moments on an open d shell can be several times too narrow."], "on_the_method": {"known_error": "We have no test on magnets or on bands as narrow as its electrons' and holes', whose masses depend strongly on the functional, and whose real carriers often hop as small polarons."}}, "run_times": {"this_property": ["r²SCAN single point with band energies, 7 runs (20 atoms, 144 k-points, spin-polarised): from 26 s (bands at 136 k-points) to 4.2 min (bands at 320 k-points) on 16 vCPUs, summing to 14 min.", "BoltzTraP2, band interpolation and Boltzmann transport (20 atoms, 9 bands, 713 irreducible k-points): 30 s on 4 vCPUs (AMD EPYC).", "Together these used 3.8 vCPU-hours."]}}